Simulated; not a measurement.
{"formula": "MgAl2Cl8", "space_group": "C2/c", "property": "refractive index and optical absorption", "method": {"name": "r²SCAN+rVV10 by independent particles, moved to HSE06's gap, without excitons, local fields, phonons or spin–orbit coupling", "program": "dft", "known_error": "In our tests on 54 crystals with direct gaps over 1.2 eV, it missed the refractive index measured below the gap by 3% on average, while Abbe numbers were about a quarter too high, and absorption near the edge was often only half the measured."}, "notes": ["Local fields would lower the index and the absorption most for light polarised perpendicular to its chains.", "The onsets rest on HSE06's gap, which is too narrow in such halides, and leave out excitons, which lower a real edge and so take back part of that error. In our tests on five, that gap lay from 1.5 eV under the measured edge of absorption to 0.3 above it.", "The remaining notes are on the crystal's structure and ground state.", "The gap of a halide in r²SCAN+rVV10 is typically 25 to 35% too narrow, by our tests."], "caution": "The crystal's structure or ground state is in some doubt; see the notes after the results.", "values": {"refractive_index_at_long_wavelengths": 1.67, "electronic_permittivity": 2.79, "refractive_index_at_589_nm": 1.69, "refractive_index_at_589_nm_by_polarisation": {"perpendicular to the bc plane": 1.68, "along b": 1.69, "along c": 1.7}, "birefringence_at_long_wavelengths": 0.016, "birefringence_at_589_nm": 0.018, "abbe_number": 51, "onset_of_direct_absorption_at_1_per_μm_eV": 6.8, "onset_above_band_gap_eV": 0.18, "onset_of_direct_absorption_at_10_per_μm_eV": 7.67, "direct_absorption_at_589_nm_per_μm": 0, "efficiency_of_an_ideal_solar_cell_0.5_μm_thick_by_direct_absorption_percent": 0.0}, "structure": {"cell": {"a": 16.918, "b": 7.57, "c": 11.626, "beta": 131.61}, "sites": [["Mg", "4e", 0, 0.012, 0.25], ["Al", "8f", 0.0896, 0.2556, 0.0349], ["Cl", "8f", 0.07, 0.2275, 0.6858], ["Cl", "8f", 0.0897, 0.2496, 0.2219], ["Cl", "8f", 0.1598, 0.0185, 0.0291], ["Cl", "8f", 0.1631, 0.4882, 0.0504]], "relaxed_in": "r²SCAN+rVV10", "starting_structure": "a calculated one from the Materials Project"}, "ground_state": {"method": "r²SCAN+rVV10", "program": "dft", "energy_above_hull_meV_per_atom": 20, "magnetic_order": "none"}, "notes_on_the_results": {"notes": ["Every transition is moved up by 0.74 eV, which makes the least direct gap 6.63 eV, as in HSE06. That is also its band gap, to within 0.02 eV.", "The transition across r²SCAN+rVV10's least direct gap, at Γ, is forbidden or nearly so: its Kane energy 2|p|²/m is under 0.01 eV. The first transition at that point whose mean Kane energy is 1 eV or more lies 0.10 eV higher.", "Some polarisation reaches 1 per μm at 6.72 eV, and at 7.01 eV all of them do, a spread of 0.28 eV. The first polarisation lies at 23° from a and the last along b, 90° apart.", "Up to 14 eV, the mean ε₂, smoothed, has a peak of 5.6 at 11.1 eV.", "The remaining notes are on the crystal's structure and ground state.", "Learned potentials relaxed some other structures of this formula and put them higher, and DFT didn't calculate them, so one may still be lower."]}, "run_times": {"this_property": ["HSE06 single point with band energies (22 atoms, 16 k-points, bands at 4 k-points): 36 s on 16 vCPUs (AMD EPYC).", "r²SCAN+rVV10 single point with independent-particle optics, 2 runs (22 atoms, 36 k-points): 18 s (1 k-point for the optics, 64 empty bands) and 2.5 min (109 empty bands) on 16 vCPUs (AMD EPYC).", "Together these used 55 vCPU-minutes."]}}